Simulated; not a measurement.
{"formula": "TiCoSb", "space_group": "F-43m", "property": "relaxed structure and ground state", "method": {"name": "vdW-DF3-opt2", "program": "VASP 6.6.1", "in_general": "The crystal is relaxed with density functional theory in VASP, a plane-wave PAW code, using vdW-DF3-opt2, a nonlocal van der Waals functional, with spin. DFT starts from a learned potential's guess (PET-MAD or PET-OMat) where that lies near the starting structure, and from the starting structure too where the guess goes far. A few collinear magnetic orders are tried wherever a moment survives, and the relaxation keeps the starting symmetry unless such an order lowers it. All this is at 0 K, for perfectly ordered crystals, without zero-point energy, spin–orbit coupling or a Hubbard U. VASP gives the energies, forces and stresses, and our own optimiser moves the atoms and the cell, with the stress corrected for the finite cutoff."}, "values": {"volume_Å3_per_atom": 16.7, "density_g_per_cm3": 7.57, "formation_energy_eV_per_atom": -0.667, "band_gap_eV": 1.07, "least_direct_gap_eV": 1.75, "magnetic_order": "none"}, "structure": {"cell": {"a": 5.852}, "sites": [["Ti", "4a", 0, 0, 0], ["Co", "4c", 0.25, 0.25, 0.25], ["Sb", "4b", 0.5, 0.5, 0.5]], "relaxed_in": "vdW-DF3-opt2", "starting_structure": "a calculated one from the Materials Project", "before_relaxation": {"space_group": "F-43m", "cell": {"a": 5.857}, "sites": [["Ti", "4a", 0, 0, 0], ["Co", "4c", 0.25, 0.25, 0.25], ["Sb", "4b", 0.5, 0.5, 0.5]]}}, "notes_on_the_results": {"notes": ["Relaxed TiCoSb: space group F-43m, 3 atoms in the primitive cell, 16.70 Å³ per atom, 7.57 g/cm³", "Neighbours: Ti has 4 Co at 2.53 Å and 6 Sb at 2.93 Å. Co has 4 Sb at 2.53 Å and 4 Ti at 2.53 Å. Sb has 4 Co at 2.53 Å and 6 Ti at 2.93 Å.", "Formation energy: −0.667 eV per atom, from ω-Ti (space group P6/mmm; vdW-DF3-opt2 puts this form 12 meV per atom lower than hcp Ti), ferromagnetic hcp Co (space group P6_3/mmc) and rhombohedral Sb (space group R-3m).", "Magnetism: no moments survive from a start with parallel spins.", "Band gap (vdW-DF3-opt2): 1.07 eV, indirect, from Γ to X. The least direct gap is 1.75 eV, at a point near k = (0.21, 0.21, 0). Here k is in the reciprocal axes of the conventional cell."]}, "run_times": {"this_calculation": ["VASP, vdW-DF3-opt2 single point, 2 runs (3 atoms): 22 s (5×5×5 k-mesh, spin-polarised, light settings) and 26 s (7×7×7 k-mesh) on 16 vCPUs (Intel Xeon).", "The learned potential PET-OMat, finite-difference Hessian to precondition DFT's relaxation (3 atoms): 7 s on 4 vCPUs (AMD EPYC).", "VASP, vdW-DF3-opt2 relaxation (3 atoms, 5×5×5 k-mesh, 2 steps): 42 s on 16 vCPUs (Intel Xeon).", "VASP, vdW-DF3-opt2 single point with band energies (3 atoms, 6×6×6 k-mesh, bands at 92 k-points): 56 s on 16 vCPUs (Intel Xeon).", "Together these used 39 vCPU-minutes."]}}